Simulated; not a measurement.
{"formula": "La2YScSe6", "space_group": "P2_1/c", "property": "spin–orbit splittings at the band edges", "method": {"name": "r²SCAN with spin–orbit coupling", "program": "dft", "known_error": "In our tests on 11 semiconductors with no atom heavier than tellurium, r²SCAN's split-off energies were typically 5% under the measured ones (in Carrier and Wei, arXiv:cond-mat/0403409), while its gaps are usually too narrow, and its spin splittings have had only one test against measurement (Sakano et al., arXiv:1205.3005)."}, "notes": ["The bands, and so the gap, were made self-consistent with spin–orbit coupling, with no atom moved.", "The crystal has an inversion, which with time reversal keeps every level twofold, so no band's spins are split.", "The remaining notes are on the crystal's structure and ground state.", "The gap in r²SCAN+rVV10 is typically 20 to 30% too narrow, by our tests."], "caution": "Some of these results are doubtful; see the notes after them.", "values": {"r²SCAN_gap_without_the_coupling_eV": 1.88, "r²SCAN_gap_with_the_coupling_eV": 1.79, "valence_top_at": "Γ", "conduction_bottom_at": "Γ", "valence_spin_splitting_meV": 0, "valence_spin_splitting_coefficient_α_eV_Å": 0, "conduction_spin_splitting_meV": 0, "conduction_spin_splitting_coefficient_α_eV_Å": 0}, "structure": {"cell": {"a": 6.877, "b": 7.649, "c": 12.235, "beta": 123.53}, "sites": [["La", "4e", 0.2924, 0.1023, 0.752], ["Y", "2a", 0, 0, 0], ["Sc", "2d", 0.5, 0, 0.5], ["Se", "4e", 0.1214, 0.041, 0.2575], ["Se", "4e", 0.2432, 0.6792, 0.0643], ["Se", "4e", 0.3993, 0.1901, 0.0654]], "relaxed_in": "r²SCAN+rVV10", "starting_structure": "a calculated one from the Alexandria database"}, "ground_state": {"method": "r²SCAN+rVV10", "program": "dft", "energy_above_hull_meV_per_atom": 15, "magnetic_order": "none"}, "notes_on_the_results": {"notes": ["Without the coupling, the valence edge at Γ has three levels within 210 meV. With it, the second pair of levels there lies 148 meV lower than the first, and the third 504 meV lower. The closest fit to one threefold level has a split-off energy of 403 meV. That doesn't count as a value, since without the coupling another level lies only 239 meV beyond them, and may be among those pairs.", "Without the coupling, the conduction edge isn't a threefold level that lies clear of the other bands, so it gets no split-off energy."]}, "run_times": {"this_property": ["r²SCAN single point (20 atoms, 24 k-points): 19 s on 4 vCPUs (AMD EPYC).", "r²SCAN single point (20 atoms, 72 k-points): 20 s on 16 vCPUs (Intel Xeon).", "r²SCAN single point with band energies (20 atoms, 24 k-points, bands at 53 k-points): 20 s on 16 vCPUs (AMD EPYC).", "r²SCAN single point with band energies (20 atoms, 24 k-points, bands at 5 k-points): 22 s on 4 vCPUs (AMD EPYC).", "r²SCAN+SOC single point with band energies (20 atoms, 24 k-points, with a search for the band edges over many further k-points): 41 s on 16 vCPUs (AMD EPYC).", "Together these used 24 vCPU-minutes."]}}